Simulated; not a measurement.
{"fragment": "Ti(CH3CH(CH3)OH)(CH3CH(CH3)O)N", "formula": "TiC6H15NO2", "face": "TiN(100)", "about": "Part of a network of reactions for the thermal atomic layer deposition of TiN on itself. The slab was cut from the crystal at rev-vdW-DF2's lattice (a = 4.230 Å), and is 6.4 Å thick, with its lowest 50% of atoms held and N and Ti outermost. In rev-vdW-DF2 it had the lowest surface energy of 6 endings with the film's own formula, of 6 low-index faces that aren't polar, each in its smallest cell. In rev-vdW-DF2's tests of this slab with Cl, CO and an adatom, a finer k-mesh than the energies' moved an energy of adsorption by up to 0.03 eV (1.4%), a wider cell (where the site was the same) by 0.010 eV (0.5%), and more held layers by 0.12 eV (6.2%), where the percentages are of those energies' mean size. Its low work function can bring the program's warning of density in the vacuum, but 7.5 Å more vacuum moved the energies of NH₃, NH₂ and Br by under 0.001 eV (0.1% of their binding). Vibrations are taken on a rigid slab, so by the reduced mass the stretch of a bond to one of its N, other than H's, can be a quarter or more too low.", "method": "Plane-wave PAW DFT. rev-vdW-DF2 made the structures and vibrations, from starts that learned potentials proposed, and r²SCAN+rVV10, optB88-vdW and RPBE are single points on those structures. optB88-vdW is close kin to rev-vdW-DF2, so their agreement shows little, and RPBE has no dispersion, so it binds large fragments too weakly. A star marks what is adsorbed. Each fragment is alone in its cell on a clean face, where a film that grows is crowded and rough. Energies are electronic, with no zero-point energy unless they say so. The slab is Ti60N60, with its lowest 60 atoms held, in a cell of 1.34 nm² by 25 Å, with a dipole correction. Its k-mesh is 2×2 shifted for structures and 2×2 shifted for energies, which are extrapolated from a Gaussian smearing of 0.2 eV. Each energy had a search for lower electronic states. rev-vdW-DF2's also tested for a magnet, and the other methods have spin only where it found one. Free molecules and solids were relaxed in rev-vdW-DF2 too, in cells and meshes of their own, and each method has one cutoff for them and the slab. Atoms count as bonded within 1.22 times the sum of their covalent radii plus 0.1 Å, and hollows of different stacking aren't told apart. Wavenumbers are with the slab held still, so by the reduced mass the stretch of a bond to one of its atoms is too low, by up to about half where that atom is much the lighter.", "search": "The learned potential PET-MAD relaxed 112 starts, which were made by docking it at random sites. It then tried 96 changes to the lowest. Another learned potential relaxed 144 more starts. DFT relaxed 4 of the proposed structures.", "known_errors": ["Against 9 binding energies of H, O and small molecules on Ru, Rh and Ir, derived from measurements, the mean absolute error was 0.33 eV (29% of the mean size) in rev-vdW-DF2, 0.49 (43%) in r²SCAN+rVV10, 0.33 (29%) in optB88-vdW and 0.29 (25%) in RPBE. In rev-vdW-DF2, all of them were too strong. RPBE's error is mostly that of NH₃ and two alkanes, which it binds too weakly or not at all. In rev-vdW-DF2, 7 differences between them of over 0.2 eV (0.61 on average) were 25% off, and 100% had the right sign. So rev-vdW-DF2 missed our pass mark (0.2 eV and 25%, with differences under 50% off and 85% right in sign). Trends between faces are barely tested. No measured case had a halogen, a precursor or a large ligand, or was on Mo or a compound.", "In all 26 whole reactions that were checked against tabulated enthalpies (of metal halides, carbonyls and RuO₄), all four methods put the way from the gaseous precursor to the film too far uphill, by a mean 1.6 to 1.9 eV a molecule (47% to 57% of the mean size). Their spread doesn't show this error, and how it's shared among the steps is unknown.", "A random 75 early fragments were searched again, about three times as hard and from another seed. In rev-vdW-DF2 that found a state over 0.1 eV lower (3% of a mean formation energy) in 6 of them, by at most 0.8 eV. The larger ones among them had had about 50 to 65 starts on PET-MAD, where later ones have 112."], "formation_energy_eV": {"reaction": "Ti(solid) + 6 CH4(g) + 2 H2O(g) + NH3(g) → Ti(CH3CH(CH3)OH)(CH3CH(CH3)O)N* + 8 H2(g)", "rev-vdW-DF2": 1.21, "r²SCAN+rVV10": 1.38, "optB88-vdW": 0.72, "RPBE": 4.21, "range": "3.49 eV, 186% of their mean size (0.66 eV without RPBE)", "signs": "agree"}, "in_rev-vdW-DF2": {"bonded": "Ti to 1 N and 4 Ti; O to 1 Ti; N to 1 Ti", "bonds_to_the_slab_Å": {"Ti1–N(s)": [1.95], "Ti1–Ti(s)": [2.76, 2.9, 3.17, 3.22], "O24–Ti(s)": [2.17], "N25–Ti(s)": [1.92]}, "own_bonds_Å": {"C2–C6": 1.51, "C6–C8": 1.52, "Ti1–O12": 2.13, "C6–O12": 1.47, "C14–C18": 1.52, "C18–C20": 1.52, "Ti1–O24": 1.96, "C18–O24": 1.43, "Ti1–N25": 1.74}, "bader_charge_e": -0.24, "bader_charges_e": {"Ti1": 1.75, "C2": 0.01, "C6": 0.42, "C8": 0.02, "O12": -1.18, "C14": -0.0, "C18": 0.53, "C20": 0.02, "O24": -1.17, "N25": -1.21}, "work_function_eV": {"clean": 3.18, "with_it": 2.75}, "d_band_centre_of_the_bonded_atoms_when_clean_eV": 0.79, "largest_move_of_a_slab_atom_Å": 0.34, "wavenumbers_cm-1": "29 42 44 52 59 83 89 116 142 168 176 202 227 231 235 263 270 278 339 342 372 405 471 497 499 533 546 782 810 824 873 892 897 910 912 925 939 1089 1097 1114 1116 1147 1155 1278 1286 1297 1332 1333 1351 1352 1369 1380 1419 1430 1433 1435 1437 1443 1458 1461 2564 2819 2908 2913 2926 2928 2934 2987 2992 2995 3000 3002 3014 3015 3020", "poses_and_their_eV_above_it_on_the_structures_mesh": [["Ti to 1 N and 4 Ti; O to 1 Ti; N to 1 Ti", 0.0], ["Ti to 1 N and 4 Ti; O to 1 Ti; N to 1 Ti", 0.03], ["Ti to 1 N and 4 Ti; O to 1 Ti; N to 1 Ti", 0.05]], "structure_Å": "Ti1 0.00 0.00 2.00; C2 1.18 2.13 4.49; H3 1.34 3.02 5.11; H4 0.15 2.16 4.11; H5 1.31 1.24 5.13; C6 2.17 2.11 3.35; H7 2.04 3.01 2.72; C8 3.62 2.00 3.78; H9 3.91 2.88 4.38; H10 4.30 1.95 2.91; H11 3.78 1.10 4.39; O12 1.84 0.95 2.50; H13 2.51 0.86 1.72; C14 -1.86 -1.46 4.28; H15 -2.64 -1.85 4.96; H16 -0.90 -1.46 4.83; H17 -2.12 -0.43 4.01; C18 -1.75 -2.33 3.04; H19 -2.73 -2.31 2.51; C20 -1.39 -3.77 3.37; H21 -2.15 -4.21 4.04; H22 -0.41 -3.81 3.87; H23 -1.34 -4.38 2.45; O24 -0.76 -1.79 2.15; N25 -1.35 1.10 2.05; Ti(s) -1.69 1.17 0.17; Ti(s) 1.29 1.92 -0.17; Ti(s) -0.91 -1.86 -0.02; Ti(s) 2.08 -1.14 -0.17; N(s) 0.22 0.01 0.07"}, "run_times": ["a search for a fragment's poses with the learned potential PET-MAD (145 atoms): 1,586 s on 16 vCPUs (Intel Xeon).", "relaxations with a learned potential, and not DFT (145 atoms): 40 s on one shared H100.", "rev-vdW-DF2 relaxation of a slab, 5 runs (120 to 145 atoms): 53 to 2,395 s each on 16 vCPUs (AMD EPYC, Intel Xeon).", "rev-vdW-DF2 single point on a slab, with a search for lower electronic states, 3 runs (120 to 145 atoms): 85 to 949 s each on 16 vCPUs (AMD EPYC, Intel Xeon).", "r²SCAN+rVV10 single point on a slab, with a search for lower electronic states, 2 runs (120 to 145 atoms): 297 to 504 s each on 16 vCPUs (Intel Xeon).", "optB88-vdW single point on a slab, with a search for lower electronic states, 2 runs (120 to 145 atoms): 51 to 63 s each on 16 vCPUs (AMD EPYC).", "RPBE single point on a slab, with a search for lower electronic states, 2 runs (120 to 145 atoms): 45 to 46 s each on 16 vCPUs (Intel Xeon).", "rev-vdW-DF2 force constants of an adsorbate by finite differences in the DFT code, 5 runs (145 atoms): 711 to 3,727 s each on 16 vCPUs (AMD EPYC, Intel Xeon)."]}